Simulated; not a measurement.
{"series": "dissociative adsorption, as the reaction changes (crystal: Ge; face: (001)-2×1; cover of the other sites: H; at the two atoms of one dimer (bare Ge and bare Ge))", "what_changes": "the reaction", "about": "These values are gathered from the members' own records, and the series may have further members that aren't given here. A pair of members is compared in the methods that have both. The methods disagree on it if two put it in opposite orders, each by more than any stated margin, and it's otherwise too close to tell if one is within that margin. Signs are counted likewise. A percentage is null where the mean size is within the margin. Agreement between methods doesn't show that they're right.", "quantities": [{"quantity": "the barrier from the lowest earlier minimum on the surface to the saddle, in eV"}, {"quantity": "the largest rise on the whole way from the reactants to the products, any desorption included, in eV"}, {"quantity": "the saddle's energy from the gas, in eV"}, {"quantity": "the adsorption energy, in eV", "methods_and_checks": [{"for": ["Al(CH₃)₃(g) → Al(CH₃)₂* + CH₃*", "AlCl₃(g) → AlCl₂* + Cl*", "AsCl₃(g) → AsCl₂* + Cl*", "AsH₂C(CH₃)₃(g) → AsHC(CH₃)₃* + H*", "AsH₃(g) → AsH₂* + H*", "B(CH₃)₃(g) → B(CH₃)₂* + CH₃*", "BH₃(g) → BH₂* + H*", "B₂H₆(g) → BH₃* + BH₃(g)", "Ga(CH₃)₃(g) → Ga(CH₃)₂* + CH₃*", "Ga(C₂H₅)₃(g) → Ga(C₂H₅)₂* + C₂H₅*", "GeCl₄(g) → GeCl₃* + Cl*", "GeH₃CH₃(g) → GeH₂CH₃* + H*", "GeH₃Cl(g) → GeH₃* + Cl*", "GeH₃C₄H₉(g) → GeH₂C₄H₉* + H*", "GeH₃SiH₃(g) → GeH₂SiH₃* + H*", "GeH₃SiH₃(g) → GeH₃* + SiH₃*", "GeH₄(g) → GeH₃* + H*", "Ge₂H₆(g) → GeH₃* + GeH₃*", "Ge₂H₆(g) → Ge₂H₅* + H*", "H₂O(g) → OH* + H*", "H₂S(g) → SH* + H*", "H₂Se(g) → SeH* + H*", "In(CH₃)₃(g) → In(CH₃)₂* + CH₃*", "NH₃(g) → NH₂* + H*", "P(SiH₃)₃(g) → P(SiH₃)₂* + SiH₃*", "PCl₃(g) → PCl₂* + Cl*", "PH₂C(CH₃)₃(g) → PHC(CH₃)₃* + H*", "PH₃(g) → PH₂* + H*", "Sb(CH₃)₃(g) → Sb(CH₃)₂* + CH₃*", "SbCl₃(g) → SbCl₂* + Cl*", "SbH₃(g) → SbH₂* + H*", "Si(SiH₃)₄(g) → Si(SiH₃)₃* + SiH₃*", "SiCl₄(g) → SiCl₃* + Cl*", "SiF₄(g) → SiF₃* + F*", "SiHCl₃(g) → SiCl₃* + H*", "SiHCl₃(g) → SiHCl₂* + Cl*", "SiH₂Br₂(g) → SiH₂Br* + Br*", "SiH₂Cl₂(g) → SiHCl₂* + H*", "SiH₂Cl₂(g) → SiH₂Cl* + Cl*", "SiH₂I₂(g) → SiH₂I* + I*", "SiH₃CH₃(g) → SiH₂CH₃* + H*", "SiH₃CH₃(g) → SiH₃* + CH₃*", "SiH₃Cl(g) → SiH₂Cl* + H*", "SiH₃Cl(g) → SiH₃* + Cl*", "SiH₄(g) → SiH₃* + H*", "Si₂Cl₆(g) → SiCl₃* + SiCl₃*", "Si₂Cl₆(g) → Si₂Cl₅* + Cl*", "Si₂H₆(g) → SiH₃* + SiH₃*", "Si₂H₆(g) → Si₂H₅* + H*", "Si₃H₈(g) → SiH(SiH₃)₂* + H*", "Si₃H₈(g) → Si₂H₅* + SiH₃*", "Si₃H₈(g) → Si₃H₇* + H*", "Si₄H₁₀(g) → Si₂H₅* + Si₂H₅*", "SnH₄(g) → SnH₃* + H*"], "about": "Plane-wave PAW DFT on slabs in the DFT code, with no zero-point terms. A learned potential proposed the structures, r²SCAN+rVV10 converged them, and any other method is a single point on those. This sort of step missed our check against measurements. Against 3 measured activation energies of hydrides' and HCl's sticking on Si(001) and Ge(001), with zero-point terms added and the lowest of our mechanisms for each, r²SCAN+rVV10 was off by 0.33 eV on average (98% of their mean size), and too low in each. On the same structures the error was 0.26 eV (77%) in HSE06-D3(BJ), 0.21 eV (62%) in rev-vdW-DF2, 0.19 eV (57%) in RPBE. An apparent activation energy of sticking is only a rough measure of the saddle's energy from the gas. RPBE has no dispersion term, so can put a state that dispersion binds, as it does a large adsorbed molecule, far too high. The methods' agreement is therefore also counted without it. A value “on a cluster” is a hybrid's on the slab, corrected to the named method on a cluster that is cut from it, and so isn't independent of that hybrid's."}, {"for": ["BCl₃(g) → BCl₂* + Cl*", "PH₂C(CH₃)₃(g) → PH₂* + C(CH₃)₃*"], "about": "Plane-wave PAW DFT on slabs in the DFT code, with no zero-point terms. A learned potential proposed the structures, r²SCAN+rVV10 converged them, and any other method is a single point on those. This sort of step missed our check against measurements. Against 3 measured activation energies of hydrides' and HCl's sticking on Si(001) and Ge(001), with zero-point terms added and the lowest of our mechanisms for each, r²SCAN+rVV10 was off by 0.33 eV on average (98% of their mean size), and too low in each. On the same structures the error was 0.26 eV (77%) in HSE06-D3(BJ), 0.21 eV (62%) in rev-vdW-DF2, 0.19 eV (57%) in RPBE. An apparent activation energy of sticking is only a rough measure of the saddle's energy from the gas. RPBE has no dispersion term, so can put a state that dispersion binds, as it does a large adsorbed molecule, far too high. The methods' agreement is therefore also counted without it."}], "members": [{"member": "Al(CH₃)₃(g) → Al(CH₃)₂* + CH₃*", "r²SCAN+rVV10": -0.83, "HSE06-D3(BJ)": -0.93, "rev-vdW-DF2": -0.68, "RPBE": 0.08, "ωB97M-V on a cluster": -0.84}, {"member": "AlCl₃(g) → AlCl₂* + Cl*", "r²SCAN+rVV10": -1.84, "HSE06-D3(BJ)": -2.02, "rev-vdW-DF2": -1.52, "RPBE": -0.9, "ωB97M-V on a cluster": -1.92}, {"member": "AsCl₃(g) → AsCl₂* + Cl*", "note": "Its own record lists a doubt.", "r²SCAN+rVV10": -0.65, "HSE06-D3(BJ)": -0.76, "rev-vdW-DF2": -0.56, "RPBE": 0.04, "ωB97M-V on a cluster": -0.61}, {"member": "AsH₂C(CH₃)₃(g) → AsHC(CH₃)₃* + H*", "r²SCAN+rVV10": -1.21, "HSE06-D3(BJ)": -1.41, "rev-vdW-DF2": -1.0, "RPBE": -0.2, "ωB97M-V on a cluster": -1.29}, {"member": "AsH₃(g) → AsH₂* + H*", "r²SCAN+rVV10": -0.74, "HSE06-D3(BJ)": -0.9, "rev-vdW-DF2": -0.61, "RPBE": -0.22, "ωB97M-V on a cluster": -0.83}, {"member": "B(CH₃)₃(g) → B(CH₃)₂* + CH₃*", "r²SCAN+rVV10": -0.41, "HSE06-D3(BJ)": -0.5, "rev-vdW-DF2": -0.37, "RPBE": 0.35, "ωB97M-V on a cluster": -0.5}, {"member": "BCl₃(g) → BCl₂* + Cl*", "note": "Its own record lists a doubt.", "r²SCAN+rVV10": -0.74, "HSE06-D3(BJ)": -0.88, "rev-vdW-DF2": -0.58, "RPBE": 0.18}, {"member": "BH₃(g) → BH₂* + H*", "note": "Its own record lists a doubt.", "r²SCAN+rVV10": -1.57, "HSE06-D3(BJ)": -1.55, "rev-vdW-DF2": -1.24, "RPBE": -0.94, "ωB97M-V on a cluster": -1.39}, {"member": "B₂H₆(g) → BH₃* + BH₃(g)", "r²SCAN+rVV10": -0.31, "HSE06-D3(BJ)": -0.41, "rev-vdW-DF2": -0.3, "RPBE": 0.19, "ωB97M-V on a cluster": -0.4}, {"member": "Ga(CH₃)₃(g) → Ga(CH₃)₂* + CH₃*", "r²SCAN+rVV10": -0.75, "HSE06-D3(BJ)": -0.82, "rev-vdW-DF2": -0.59, "RPBE": 0.21, "ωB97M-V on a cluster": -0.74}, {"member": "Ga(C₂H₅)₃(g) → Ga(C₂H₅)₂* + C₂H₅*", "r²SCAN+rVV10": -1.02, "HSE06-D3(BJ)": -1.12, "rev-vdW-DF2": -0.82, "RPBE": 0.37, "ωB97M-V on a cluster": -1.0}, {"member": "GeCl₄(g) → GeCl₃* + Cl*", "r²SCAN+rVV10": -0.45, "HSE06-D3(BJ)": -0.63, "rev-vdW-DF2": -0.43, "RPBE": 0.29, "ωB97M-V on a cluster": -0.6}, {"member": "GeH₃CH₃(g) → GeH₂CH₃* + H*", "r²SCAN+rVV10": -0.53, "HSE06-D3(BJ)": -0.65, "rev-vdW-DF2": -0.47, "RPBE": 0.16, "ωB97M-V on a cluster": -0.6}, {"member": "GeH₃Cl(g) → GeH₃* + Cl*", "r²SCAN+rVV10": -0.64, "HSE06-D3(BJ)": -0.76, "rev-vdW-DF2": -0.57, "RPBE": 0.17, "ωB97M-V on a cluster": -0.77}, {"member": "GeH₃C₄H₉(g) → GeH₂C₄H₉* + H*", "r²SCAN+rVV10": -0.61, "HSE06-D3(BJ)": -0.73, "rev-vdW-DF2": -0.55, "RPBE": 0.07, "ωB97M-V on a cluster": -0.67}, {"member": "GeH₃SiH₃(g) → GeH₂SiH₃* + H*", "r²SCAN+rVV10": -0.54, "HSE06-D3(BJ)": -0.72, "rev-vdW-DF2": -0.49, "RPBE": 0.24, "ωB97M-V on a cluster": -0.66}, {"member": "GeH₃SiH₃(g) → GeH₃* + SiH₃*", "r²SCAN+rVV10": -0.54, "HSE06-D3(BJ)": -0.72, "rev-vdW-DF2": -0.49, "RPBE": 0.24, "ωB97M-V on a cluster": -0.66}, {"member": "GeH₄(g) → GeH₃* + H*", "r²SCAN+rVV10": -0.36, "HSE06-D3(BJ)": -0.47, "rev-vdW-DF2": -0.31, "RPBE": 0.18, "ωB97M-V on a cluster": -0.44}, {"member": "Ge₂H₆(g) → GeH₃* + GeH₃*", "note": "Its own record lists a doubt.", "r²SCAN+rVV10": -0.54, "HSE06-D3(BJ)": -0.73, "rev-vdW-DF2": -0.49, "RPBE": 0.24, "ωB97M-V on a cluster": -0.67}, {"member": "Ge₂H₆(g) → Ge₂H₅* + H*", "r²SCAN+rVV10": -0.54, "HSE06-D3(BJ)": -0.73, "rev-vdW-DF2": -0.48, "RPBE": 0.24, "ωB97M-V on a cluster": -0.67}, {"member": "H₂O(g) → OH* + H*", "r²SCAN+rVV10": -0.61, "HSE06-D3(BJ)": -0.55, "rev-vdW-DF2": -0.48, "RPBE": -0.21, "ωB97M-V on a cluster": -0.63}, {"member": "H₂S(g) → SH* + H*", "r²SCAN+rVV10": -0.67, "HSE06-D3(BJ)": -0.72, "rev-vdW-DF2": -0.59, "RPBE": -0.23, "ωB97M-V on a cluster": -0.7}, {"member": "H₂Se(g) → SeH* + H*", "r²SCAN+rVV10": -0.72, "HSE06-D3(BJ)": -0.82, "rev-vdW-DF2": -0.65, "RPBE": -0.28, "ωB97M-V on a cluster": -0.76}, {"member": "In(CH₃)₃(g) → In(CH₃)₂* + CH₃*", "r²SCAN+rVV10": -0.83, "HSE06-D3(BJ)": -0.92, "rev-vdW-DF2": -0.65, "RPBE": 0.19, "ωB97M-V on a cluster": -0.85}, {"member": "NH₃(g) → NH₂* + H*", "r²SCAN+rVV10": -1.13, "HSE06-D3(BJ)": -1.12, "rev-vdW-DF2": -0.97, "RPBE": -0.64, "ωB97M-V on a cluster": -1.17}, {"member": "P(SiH₃)₃(g) → P(SiH₃)₂* + SiH₃*", "r²SCAN+rVV10": -1.35, "HSE06-D3(BJ)": -1.71, "rev-vdW-DF2": -1.24, "RPBE": -0.11, "ωB97M-V on a cluster": -1.57}, {"member": "PCl₃(g) → PCl₂* + Cl*", "note": "Its own record lists a doubt.", "r²SCAN+rVV10": -0.91, "HSE06-D3(BJ)": -1.06, "rev-vdW-DF2": -0.7, "RPBE": 0.07, "ωB97M-V on a cluster": -0.9}, {"member": "PH₂C(CH₃)₃(g) → PHC(CH₃)₃* + H*", "r²SCAN+rVV10": -1.51, "HSE06-D3(BJ)": -1.66, "rev-vdW-DF2": -1.27, "RPBE": -0.41, "ωB97M-V on a cluster": -1.54}, {"member": "PH₂C(CH₃)₃(g) → PH₂* + C(CH₃)₃*", "r²SCAN+rVV10": -1.51, "HSE06-D3(BJ)": -1.67, "rev-vdW-DF2": -1.3, "RPBE": -0.49}, {"member": "PH₃(g) → PH₂* + H*", "r²SCAN+rVV10": -0.96, "HSE06-D3(BJ)": -1.07, "rev-vdW-DF2": -0.81, "RPBE": -0.41, "ωB97M-V on a cluster": -0.98}, {"member": "Sb(CH₃)₃(g) → Sb(CH₃)₂* + CH₃*", "note": "Its own record lists a doubt.", "r²SCAN+rVV10": -1.43, "HSE06-D3(BJ)": -1.7, "rev-vdW-DF2": -1.21, "RPBE": -0.42, "ωB97M-V on a cluster": -1.58}, {"member": "SbCl₃(g) → SbCl₂* + Cl*", "r²SCAN+rVV10": -0.6, "HSE06-D3(BJ)": -0.85, "rev-vdW-DF2": -0.5, "RPBE": 0.3, "ωB97M-V on a cluster": -0.68}, {"member": "SbH₃(g) → SbH₂* + H*", "r²SCAN+rVV10": -0.74, "HSE06-D3(BJ)": -0.95, "rev-vdW-DF2": -0.62, "RPBE": -0.2, "ωB97M-V on a cluster": -0.86}, {"member": "Si(SiH₃)₄(g) → Si(SiH₃)₃* + SiH₃*", "note": "Its own record lists a doubt.", "r²SCAN+rVV10": -0.61, "HSE06-D3(BJ)": -0.86, "rev-vdW-DF2": -0.59, "RPBE": 0.25, "ωB97M-V on a cluster": -0.8}, {"member": "SiCl₄(g) → SiCl₃* + Cl*", "r²SCAN+rVV10": -0.43, "HSE06-D3(BJ)": -0.62, "rev-vdW-DF2": -0.4, "RPBE": 0.29, "ωB97M-V on a cluster": -0.59}, {"member": "SiF₄(g) → SiF₃* + F*", "r²SCAN+rVV10": -0.3, "HSE06-D3(BJ)": -0.31, "rev-vdW-DF2": -0.22, "RPBE": 0.24, "ωB97M-V on a cluster": -0.3}, {"member": "SiHCl₃(g) → SiCl₃* + H*", "r²SCAN+rVV10": -0.41, "HSE06-D3(BJ)": -0.57, "rev-vdW-DF2": -0.37, "RPBE": 0.26, "ωB97M-V on a cluster": -0.55}, {"member": "SiHCl₃(g) → SiHCl₂* + Cl*", "r²SCAN+rVV10": -0.38, "HSE06-D3(BJ)": -0.52, "rev-vdW-DF2": -0.35, "RPBE": 0.14, "ωB97M-V on a cluster": -0.51}, {"member": "SiH₂Br₂(g) → SiH₂Br* + Br*", "note": "Its own record lists a doubt.", "r²SCAN+rVV10": -0.47, "HSE06-D3(BJ)": -0.62, "rev-vdW-DF2": -0.43, "RPBE": 0.04, "ωB97M-V on a cluster": -0.59}, {"member": "SiH₂Cl₂(g) → SiHCl₂* + H*", "r²SCAN+rVV10": -0.41, "HSE06-D3(BJ)": -0.58, "rev-vdW-DF2": -0.4, "RPBE": 0.22, "ωB97M-V on a cluster": -0.57}, {"member": "SiH₂Cl₂(g) → SiH₂Cl* + Cl*", "r²SCAN+rVV10": -0.41, "HSE06-D3(BJ)": -0.58, "rev-vdW-DF2": -0.4, "RPBE": 0.22, "ωB97M-V on a cluster": -0.57}, {"member": "SiH₂I₂(g) → SiH₂I* + I*", "r²SCAN+rVV10": -0.66, "HSE06-D3(BJ)": -0.92, "rev-vdW-DF2": -0.61, "RPBE": 0.2, "ωB97M-V on a cluster": -0.84}, {"member": "SiH₃CH₃(g) → SiH₂CH₃* + H*", "r²SCAN+rVV10": -0.49, "HSE06-D3(BJ)": -0.6, "rev-vdW-DF2": -0.44, "RPBE": 0.17, "ωB97M-V on a cluster": -0.57}, {"member": "SiH₃CH₃(g) → SiH₃* + CH₃*", "r²SCAN+rVV10": -0.49, "HSE06-D3(BJ)": -0.61, "rev-vdW-DF2": -0.44, "RPBE": 0.17, "ωB97M-V on a cluster": -0.57}, {"member": "SiH₃Cl(g) → SiH₂Cl* + H*", "r²SCAN+rVV10": -0.4, "HSE06-D3(BJ)": -0.5, "rev-vdW-DF2": -0.37, "RPBE": 0.08, "ωB97M-V on a cluster": -0.52}, {"member": "SiH₃Cl(g) → SiH₃* + Cl*", "r²SCAN+rVV10": -0.39, "HSE06-D3(BJ)": -0.48, "rev-vdW-DF2": -0.36, "RPBE": 0.04, "ωB97M-V on a cluster": -0.5}, {"member": "SiH₄(g) → SiH₃* + H*", "r²SCAN+rVV10": -0.33, "HSE06-D3(BJ)": -0.45, "rev-vdW-DF2": -0.29, "RPBE": 0.2, "ωB97M-V on a cluster": -0.43}, {"member": "Si₂Cl₆(g) → SiCl₃* + SiCl₃*", "note": "Its own record lists a doubt. Its barrier is out of a deeper well, in which a bond has already changed.", "r²SCAN+rVV10": -0.55, "HSE06-D3(BJ)": -0.85, "rev-vdW-DF2": -0.47, "RPBE": 0.67, "ωB97M-V on a cluster": -0.76}, {"member": "Si₂Cl₆(g) → Si₂Cl₅* + Cl*", "note": "Its own record lists a doubt.", "r²SCAN+rVV10": -0.52, "HSE06-D3(BJ)": -0.77, "rev-vdW-DF2": -0.48, "RPBE": 0.45, "ωB97M-V on a cluster": -0.72}, {"member": "Si₂H₆(g) → SiH₃* + SiH₃*", "r²SCAN+rVV10": -0.43, "HSE06-D3(BJ)": -0.58, "rev-vdW-DF2": -0.39, "RPBE": 0.19, "ωB97M-V on a cluster": -0.53}, {"member": "Si₂H₆(g) → Si₂H₅* + H*", "r²SCAN+rVV10": -0.48, "HSE06-D3(BJ)": -0.67, "rev-vdW-DF2": -0.44, "RPBE": 0.27, "ωB97M-V on a cluster": -0.62}, {"member": "Si₃H₈(g) → SiH(SiH₃)₂* + H*", "r²SCAN+rVV10": -0.59, "HSE06-D3(BJ)": -0.85, "rev-vdW-DF2": -0.56, "RPBE": 0.4, "ωB97M-V on a cluster": -0.77}, {"member": "Si₃H₈(g) → Si₂H₅* + SiH₃*", "note": "Its own record lists a doubt.", "r²SCAN+rVV10": -0.52, "HSE06-D3(BJ)": -0.72, "rev-vdW-DF2": -0.47, "RPBE": 0.17, "ωB97M-V on a cluster": -0.66}, {"member": "Si₃H₈(g) → Si₃H₇* + H*", "r²SCAN+rVV10": -0.59, "HSE06-D3(BJ)": -0.85, "rev-vdW-DF2": -0.56, "RPBE": 0.4, "ωB97M-V on a cluster": -0.77}, {"member": "Si₄H₁₀(g) → Si₂H₅* + Si₂H₅*", "r²SCAN+rVV10": -0.66, "HSE06-D3(BJ)": -0.92, "rev-vdW-DF2": -0.61, "RPBE": 0.29, "ωB97M-V on a cluster": -0.84}, {"member": "SnH₄(g) → SnH₃* + H*", "r²SCAN+rVV10": -0.56, "HSE06-D3(BJ)": -0.69, "rev-vdW-DF2": -0.45, "RPBE": 0.16, "ωB97M-V on a cluster": -0.64}], "agreement": {"margin": 0.03, "all methods but RPBE and ωB97M-V on a cluster": {"on_each_member's_sign": {"agree": 56, "disagree": 0}, "on_each_pair's_order": {"agree": 1245, "disagree": 51, "too_close_to_tell": 244}}, "all methods": {"on_each_member's_sign": {"agree": 14, "disagree": 42}, "on_each_pair's_order": {"agree": 769, "disagree": 469, "too_close_to_tell": 302}}, "HSE06-D3(BJ) against r²SCAN+rVV10": {"on_each_member's_sign": {"agree": 56, "disagree": 0}, "on_each_pair's_order": {"agree": 1286, "disagree": 48, "too_close_to_tell": 206}, "mean_difference": -0.152, "mean_absolute_difference_as_percent_of_the_mean_size": 22.3, "mean_absolute_difference_in_changes_between_members_as_percent_of_their_mean_size": 24.4}, "rev-vdW-DF2 against r²SCAN+rVV10": {"on_each_member's_sign": {"agree": 56, "disagree": 0}, "on_each_pair's_order": {"agree": 1324, "disagree": 1, "too_close_to_tell": 215}, "mean_difference": 0.0934, "mean_absolute_difference_as_percent_of_the_mean_size": 13.5, "mean_absolute_difference_in_changes_between_members_as_percent_of_their_mean_size": 22.4}, "RPBE against r²SCAN+rVV10": {"on_each_member's_sign": {"agree": 14, "disagree": 42}, "on_each_pair's_order": {"agree": 903, "disagree": 342, "too_close_to_tell": 295}, "mean_difference": 0.76, "mean_absolute_difference_as_percent_of_the_mean_size": 109.4, "mean_absolute_difference_in_changes_between_members_as_percent_of_their_mean_size": 71.2}, "ωB97M-V on a cluster against r²SCAN+rVV10": {"on_each_member's_sign": {"agree": 54, "disagree": 0}, "on_each_pair's_order": {"agree": 1185, "disagree": 35, "too_close_to_tell": 211}, "mean_difference": -0.0941, "mean_absolute_difference_as_percent_of_the_mean_size": 15.3, "mean_absolute_difference_in_changes_between_members_as_percent_of_their_mean_size": 23.5}}}, {"quantity": "the reaction energy, in eV", "methods_and_checks": [{"for": ["Al(CH₃)₃(g) → Al(CH₃)₂* + CH₃*", "AlCl₃(g) → AlCl₂* + Cl*", "AsCl₃(g) → AsCl₂* + Cl*", "AsH₂C(CH₃)₃(g) → AsHC(CH₃)₃* + H*", "AsH₃(g) → AsH₂* + H*", "B(CH₃)₃(g) → B(CH₃)₂* + CH₃*", "BH₃(g) → BH₂* + H*", "B₂H₆(g) → BH₃* + BH₃(g)", "Ga(CH₃)₃(g) → Ga(CH₃)₂* + CH₃*", "Ga(C₂H₅)₃(g) → Ga(C₂H₅)₂* + C₂H₅*", "GaCl₃(g) → GaCl₂* + Cl*", "GeCl₄(g) → GeCl₃* + Cl*", "GeH₃CH₃(g) → GeH₂CH₃* + H*", "GeH₃Cl(g) → GeH₃* + Cl*", "GeH₃C₄H₉(g) → GeH₂C₄H₉* + H*", "GeH₃SiH₃(g) → GeH₂SiH₃* + H*", "GeH₃SiH₃(g) → GeH₃* + SiH₃*", "GeH₄(g) → GeH₃* + H*", "Ge₂H₆(g) → GeH₃* + GeH₃*", "Ge₂H₆(g) → Ge₂H₅* + H*", "H₂O(g) → OH* + H*", "H₂S(g) → SH* + H*", "H₂Se(g) → SeH* + H*", "In(CH₃)₃(g) → In(CH₃)₂* + CH₃*", "InCl₃(g) → InCl₂* + Cl*", "NH₃(g) → NH₂* + H*", "P(SiH₃)₃(g) → P(SiH₃)₂* + SiH₃*", "PCl₃(g) → PCl₂* + Cl*", "PH₂C(CH₃)₃(g) → PHC(CH₃)₃* + H*", "PH₃(g) → PH₂* + H*", "Sb(CH₃)₃(g) → Sb(CH₃)₂* + CH₃*", "SbCl₃(g) → SbCl₂* + Cl*", "SbH₃(g) → SbH₂* + H*", "Si(SiH₃)₄(g) → Si(SiH₃)₃* + SiH₃*", "SiCl₄(g) → SiCl₃* + Cl*", "SiF₄(g) → SiF₃* + F*", "SiHCl₃(g) → SiCl₃* + H*", "SiHCl₃(g) → SiHCl₂* + Cl*", "SiH₂Br₂(g) → SiH₂Br* + Br*", "SiH₂Cl₂(g) → SiHCl₂* + H*", "SiH₂Cl₂(g) → SiH₂Cl* + Cl*", "SiH₂I₂(g) → SiH₂I* + I*", "SiH₃CH₃(g) → SiH₂CH₃* + H*", "SiH₃CH₃(g) → SiH₃* + CH₃*", "SiH₃Cl(g) → SiH₂Cl* + H*", "SiH₃Cl(g) → SiH₃* + Cl*", "SiH₄(g) → SiH₃* + H*", "Si₂Cl₆(g) → SiCl₃* + SiCl₃*", "Si₂Cl₆(g) → Si₂Cl₅* + Cl*", "Si₂H₆(g) → SiH₃* + SiH₃*", "Si₂H₆(g) → Si₂H₅* + H*", "Si₃H₈(g) → SiH(SiH₃)₂* + H*", "Si₃H₈(g) → Si₂H₅* + SiH₃*", "Si₃H₈(g) → Si₃H₇* + H*", "Si₄H₁₀(g) → Si₂H₅* + Si₂H₅*", "SnCl₄(g) → SnCl₃* + Cl*", "SnH₄(g) → SnH₃* + H*"], "about": "Plane-wave PAW DFT on slabs in the DFT code, with no zero-point terms. A learned potential proposed the structures, r²SCAN+rVV10 converged them, and any other method is a single point on those. This sort of step missed our check against measurements. Against 3 measured activation energies of hydrides' and HCl's sticking on Si(001) and Ge(001), with zero-point terms added and the lowest of our mechanisms for each, r²SCAN+rVV10 was off by 0.33 eV on average (98% of their mean size), and too low in each. On the same structures the error was 0.26 eV (77%) in HSE06-D3(BJ), 0.21 eV (62%) in rev-vdW-DF2, 0.19 eV (57%) in RPBE. An apparent activation energy of sticking is only a rough measure of the saddle's energy from the gas. RPBE has no dispersion term, so can put a state that dispersion binds, as it does a large adsorbed molecule, far too high. The methods' agreement is therefore also counted without it. A value “on a cluster” is a hybrid's on the slab, corrected to the named method on a cluster that is cut from it, and so isn't independent of that hybrid's."}, {"for": ["BCl₃(g) → BCl₂* + Cl*", "PH₂C(CH₃)₃(g) → PH₂* + C(CH₃)₃*"], "about": "Plane-wave PAW DFT on slabs in the DFT code, with no zero-point terms. A learned potential proposed the structures, r²SCAN+rVV10 converged them, and any other method is a single point on those. This sort of step missed our check against measurements. Against 3 measured activation energies of hydrides' and HCl's sticking on Si(001) and Ge(001), with zero-point terms added and the lowest of our mechanisms for each, r²SCAN+rVV10 was off by 0.33 eV on average (98% of their mean size), and too low in each. On the same structures the error was 0.26 eV (77%) in HSE06-D3(BJ), 0.21 eV (62%) in rev-vdW-DF2, 0.19 eV (57%) in RPBE. An apparent activation energy of sticking is only a rough measure of the saddle's energy from the gas. RPBE has no dispersion term, so can put a state that dispersion binds, as it does a large adsorbed molecule, far too high. The methods' agreement is therefore also counted without it."}], "members": [{"member": "Al(CH₃)₃(g) → Al(CH₃)₂* + CH₃*", "note": "In RPBE another of its products lies lower.", "r²SCAN+rVV10": -2.01, "HSE06-D3(BJ)": -2.15, "rev-vdW-DF2": -1.64, "RPBE": -0.91}, {"member": "AlCl₃(g) → AlCl₂* + Cl*", "r²SCAN+rVV10": -1.38, "HSE06-D3(BJ)": -1.6, "rev-vdW-DF2": -1.09, "RPBE": -0.54, "ωB97M-V on a cluster": -1.5}, {"member": "AsCl₃(g) → AsCl₂* + Cl*", "note": "Its own record lists a doubt.", "r²SCAN+rVV10": -2.5, "HSE06-D3(BJ)": -2.73, "rev-vdW-DF2": -2.08, "RPBE": -1.2, "ωB97M-V on a cluster": -2.68}, {"member": "AsH₂C(CH₃)₃(g) → AsHC(CH₃)₃* + H*", "r²SCAN+rVV10": -2.09, "HSE06-D3(BJ)": -2.23, "rev-vdW-DF2": -1.68, "RPBE": -0.84, "ωB97M-V on a cluster": -2.2}, {"member": "AsH₃(g) → AsH₂* + H*", "r²SCAN+rVV10": -1.92, "HSE06-D3(BJ)": -2.02, "rev-vdW-DF2": -1.54, "RPBE": -1.18, "ωB97M-V on a cluster": -2.01}, {"member": "B(CH₃)₃(g) → B(CH₃)₂* + CH₃*", "r²SCAN+rVV10": -1.39, "HSE06-D3(BJ)": -1.46, "rev-vdW-DF2": -1.02, "RPBE": -0.43, "ωB97M-V on a cluster": -1.47}, {"member": "BCl₃(g) → BCl₂* + Cl*", "note": "Its own record lists a doubt.", "r²SCAN+rVV10": -1.61, "HSE06-D3(BJ)": -1.73, "rev-vdW-DF2": -1.25, "RPBE": -0.68}, {"member": "BH₃(g) → BH₂* + H*", "note": "Its own record lists a doubt.", "r²SCAN+rVV10": -1.76, "HSE06-D3(BJ)": -1.77, "rev-vdW-DF2": -1.44, "RPBE": -1.12, "ωB97M-V on a cluster": -1.63}, {"member": "B₂H₆(g) → BH₃* + BH₃(g)", "r²SCAN+rVV10": 0.58, "HSE06-D3(BJ)": 0.63, "rev-vdW-DF2": 0.8, "RPBE": 0.99, "ωB97M-V on a cluster": 0.53}, {"member": "Ga(CH₃)₃(g) → Ga(CH₃)₂* + CH₃*", "r²SCAN+rVV10": -2.2, "HSE06-D3(BJ)": -2.34, "rev-vdW-DF2": -1.83, "RPBE": -1.21, "ωB97M-V on a cluster": -2.3}, {"member": "Ga(C₂H₅)₃(g) → Ga(C₂H₅)₂* + C₂H₅*", "r²SCAN+rVV10": -2.5, "HSE06-D3(BJ)": -2.69, "rev-vdW-DF2": -2.11, "RPBE": -1.01, "ωB97M-V on a cluster": -2.63}, {"member": "GaCl₃(g) → GaCl₂* + Cl*", "r²SCAN+rVV10": -2.1, "HSE06-D3(BJ)": -2.28, "rev-vdW-DF2": -1.81, "RPBE": -1.21}, {"member": "GeCl₄(g) → GeCl₃* + Cl*", "r²SCAN+rVV10": -2.53, "HSE06-D3(BJ)": -2.76, "rev-vdW-DF2": -2.22, "RPBE": -1.34, "ωB97M-V on a cluster": -2.68}, {"member": "GeH₃CH₃(g) → GeH₂CH₃* + H*", "r²SCAN+rVV10": -1.89, "HSE06-D3(BJ)": -2.0, "rev-vdW-DF2": -1.5, "RPBE": -1.06, "ωB97M-V on a cluster": -1.99}, {"member": "GeH₃Cl(g) → GeH₃* + Cl*", "r²SCAN+rVV10": -2.03, "HSE06-D3(BJ)": -2.15, "rev-vdW-DF2": -1.68, "RPBE": -1.22, "ωB97M-V on a cluster": -2.11}, {"member": "GeH₃C₄H₉(g) → GeH₂C₄H₉* + H*", "r²SCAN+rVV10": -2.06, "HSE06-D3(BJ)": -2.21, "rev-vdW-DF2": -1.67, "RPBE": -0.96}, {"member": "GeH₃SiH₃(g) → GeH₂SiH₃* + H*", "r²SCAN+rVV10": -2.0, "HSE06-D3(BJ)": -2.18, "rev-vdW-DF2": -1.61, "RPBE": -0.98, "ωB97M-V on a cluster": -2.16}, {"member": "GeH₃SiH₃(g) → GeH₃* + SiH₃*", "r²SCAN+rVV10": -2.13, "HSE06-D3(BJ)": -2.33, "rev-vdW-DF2": -1.76, "RPBE": -1.2, "ωB97M-V on a cluster": -2.29}, {"member": "GeH₄(g) → GeH₃* + H*", "r²SCAN+rVV10": -1.84, "HSE06-D3(BJ)": -1.93, "rev-vdW-DF2": -1.45, "RPBE": -1.1, "ωB97M-V on a cluster": -1.93}, {"member": "Ge₂H₆(g) → GeH₃* + GeH₃*", "note": "Its own record lists a doubt.", "r²SCAN+rVV10": -2.13, "HSE06-D3(BJ)": -2.34, "rev-vdW-DF2": -1.76, "RPBE": -1.2}, {"member": "Ge₂H₆(g) → Ge₂H₅* + H*", "r²SCAN+rVV10": -2.02, "HSE06-D3(BJ)": -2.2, "rev-vdW-DF2": -1.62, "RPBE": -0.97, "ωB97M-V on a cluster": -2.17}, {"member": "H₂O(g) → OH* + H*", "r²SCAN+rVV10": -1.42, "HSE06-D3(BJ)": -1.28, "rev-vdW-DF2": -1.02, "RPBE": -0.77, "ωB97M-V on a cluster": -1.42}, {"member": "H₂S(g) → SH* + H*", "r²SCAN+rVV10": -1.88, "HSE06-D3(BJ)": -1.9, "rev-vdW-DF2": -1.49, "RPBE": -1.17, "ωB97M-V on a cluster": -1.92}, {"member": "H₂Se(g) → SeH* + H*", "r²SCAN+rVV10": -2.09, "HSE06-D3(BJ)": -2.15, "rev-vdW-DF2": -1.69, "RPBE": -1.36, "ωB97M-V on a cluster": -2.15}, {"member": "In(CH₃)₃(g) → In(CH₃)₂* + CH₃*", "r²SCAN+rVV10": -2.53, "HSE06-D3(BJ)": -2.68, "rev-vdW-DF2": -2.13, "RPBE": -1.45, "ωB97M-V on a cluster": -2.63}, {"member": "InCl₃(g) → InCl₂* + Cl*", "note": "Its own record lists a doubt.", "r²SCAN+rVV10": -2.34, "HSE06-D3(BJ)": -2.55, "rev-vdW-DF2": -2.03, "RPBE": -1.37, "ωB97M-V on a cluster": -2.46}, {"member": "NH₃(g) → NH₂* + H*", "r²SCAN+rVV10": -1.15, "HSE06-D3(BJ)": -1.08, "rev-vdW-DF2": -0.76, "RPBE": -0.47, "ωB97M-V on a cluster": -1.2}, {"member": "P(SiH₃)₃(g) → P(SiH₃)₂* + SiH₃*", "r²SCAN+rVV10": -2.08, "HSE06-D3(BJ)": -2.42, "rev-vdW-DF2": -1.74, "RPBE": -0.72, "ωB97M-V on a cluster": -2.31}, {"member": "PCl₃(g) → PCl₂* + Cl*", "note": "Its own record lists a doubt.", "r²SCAN+rVV10": -2.36, "HSE06-D3(BJ)": -2.54, "rev-vdW-DF2": -1.95, "RPBE": -1.17, "ωB97M-V on a cluster": -2.49}, {"member": "PH₂C(CH₃)₃(g) → PHC(CH₃)₃* + H*", "r²SCAN+rVV10": -1.92, "HSE06-D3(BJ)": -2.03, "rev-vdW-DF2": -1.51, "RPBE": -0.65, "ωB97M-V on a cluster": -2.01}, {"member": "PH₂C(CH₃)₃(g) → PH₂* + C(CH₃)₃*", "r²SCAN+rVV10": -2.06, "HSE06-D3(BJ)": -2.22, "rev-vdW-DF2": -1.65, "RPBE": -0.74}, {"member": "PH₃(g) → PH₂* + H*", "r²SCAN+rVV10": -1.73, "HSE06-D3(BJ)": -1.8, "rev-vdW-DF2": -1.35, "RPBE": -1.01, "ωB97M-V on a cluster": -1.79}, {"member": "Sb(CH₃)₃(g) → Sb(CH₃)₂* + CH₃*", "note": "Its own record lists a doubt.", "r²SCAN+rVV10": -2.38, "HSE06-D3(BJ)": -2.6, "rev-vdW-DF2": -1.98, "RPBE": -1.09}, {"member": "SbCl₃(g) → SbCl₂* + Cl*", "r²SCAN+rVV10": -2.22, "HSE06-D3(BJ)": -2.48, "rev-vdW-DF2": -1.83, "RPBE": -0.98, "ωB97M-V on a cluster": -2.41}, {"member": "SbH₃(g) → SbH₂* + H*", "r²SCAN+rVV10": -2.12, "HSE06-D3(BJ)": -2.26, "rev-vdW-DF2": -1.73, "RPBE": -1.34, "ωB97M-V on a cluster": -2.23}, {"member": "Si(SiH₃)₄(g) → Si(SiH₃)₃* + SiH₃*", "note": "Its own record lists a doubt.", "r²SCAN+rVV10": -2.36, "HSE06-D3(BJ)": -2.76, "rev-vdW-DF2": -1.98, "RPBE": -0.66}, {"member": "SiCl₄(g) → SiCl₃* + Cl*", "r²SCAN+rVV10": -1.79, "HSE06-D3(BJ)": -2.05, "rev-vdW-DF2": -1.49, "RPBE": -0.71, "ωB97M-V on a cluster": -1.94}, {"member": "SiF₄(g) → SiF₃* + F*", "r²SCAN+rVV10": -0.64, "HSE06-D3(BJ)": -0.72, "rev-vdW-DF2": -0.38, "RPBE": -0.09, "ωB97M-V on a cluster": -0.71}, {"member": "SiHCl₃(g) → SiCl₃* + H*", "r²SCAN+rVV10": -1.9, "HSE06-D3(BJ)": -2.09, "rev-vdW-DF2": -1.51, "RPBE": -0.81, "ωB97M-V on a cluster": -2.05}, {"member": "SiHCl₃(g) → SiHCl₂* + Cl*", "r²SCAN+rVV10": -1.7, "HSE06-D3(BJ)": -1.94, "rev-vdW-DF2": -1.39, "RPBE": -0.64}, {"member": "SiH₂Br₂(g) → SiH₂Br* + Br*", "note": "Its own record lists a doubt. In RPBE another of its products lies lower.", "r²SCAN+rVV10": -1.92, "HSE06-D3(BJ)": -2.16, "rev-vdW-DF2": -1.57, "RPBE": -0.87}, {"member": "SiH₂Cl₂(g) → SiHCl₂* + H*", "r²SCAN+rVV10": -1.81, "HSE06-D3(BJ)": -1.95, "rev-vdW-DF2": -1.41, "RPBE": -0.87, "ωB97M-V on a cluster": -1.91}, {"member": "SiH₂Cl₂(g) → SiH₂Cl* + Cl*", "r²SCAN+rVV10": -1.6, "HSE06-D3(BJ)": -1.78, "rev-vdW-DF2": -1.28, "RPBE": -0.76, "ωB97M-V on a cluster": -1.69}, {"member": "SiH₂I₂(g) → SiH₂I* + I*", "r²SCAN+rVV10": -2.16, "HSE06-D3(BJ)": -2.45, "rev-vdW-DF2": -1.81, "RPBE": -1.11, "ωB97M-V on a cluster": -2.34}, {"member": "SiH₃CH₃(g) → SiH₂CH₃* + H*", "r²SCAN+rVV10": -1.74, "HSE06-D3(BJ)": -1.85, "rev-vdW-DF2": -1.35, "RPBE": -0.93, "ωB97M-V on a cluster": -1.82}, {"member": "SiH₃CH₃(g) → SiH₃* + CH₃*", "r²SCAN+rVV10": -1.57, "HSE06-D3(BJ)": -1.7, "rev-vdW-DF2": -1.21, "RPBE": -0.78, "ωB97M-V on a cluster": -1.66}, {"member": "SiH₃Cl(g) → SiH₂Cl* + H*", "r²SCAN+rVV10": -1.76, "HSE06-D3(BJ)": -1.87, "rev-vdW-DF2": -1.36, "RPBE": -0.95, "ωB97M-V on a cluster": -1.84}, {"member": "SiH₃Cl(g) → SiH₃* + Cl*", "r²SCAN+rVV10": -1.62, "HSE06-D3(BJ)": -1.75, "rev-vdW-DF2": -1.3, "RPBE": -0.87, "ωB97M-V on a cluster": -1.68}, {"member": "SiH₄(g) → SiH₃* + H*", "r²SCAN+rVV10": -1.7, "HSE06-D3(BJ)": -1.79, "rev-vdW-DF2": -1.3, "RPBE": -0.98, "ωB97M-V on a cluster": -1.77}, {"member": "Si₂Cl₆(g) → SiCl₃* + SiCl₃*", "note": "Its own record lists a doubt. Its barrier is out of a deeper well, in which a bond has already changed.", "r²SCAN+rVV10": -2.55, "HSE06-D3(BJ)": -2.9, "rev-vdW-DF2": -2.12, "RPBE": -0.77}, {"member": "Si₂Cl₆(g) → Si₂Cl₅* + Cl*", "note": "Its own record lists a doubt.", "r²SCAN+rVV10": -1.87, "HSE06-D3(BJ)": -2.19, "rev-vdW-DF2": -1.53, "RPBE": -0.39, "ωB97M-V on a cluster": -2.08}, {"member": "Si₂H₆(g) → SiH₃* + SiH₃*", "r²SCAN+rVV10": -2.11, "HSE06-D3(BJ)": -2.29, "rev-vdW-DF2": -1.74, "RPBE": -1.19, "ωB97M-V on a cluster": -2.27}, {"member": "Si₂H₆(g) → Si₂H₅* + H*", "note": "In RPBE another of its products lies lower.", "r²SCAN+rVV10": -1.86, "HSE06-D3(BJ)": -2.04, "rev-vdW-DF2": -1.47, "RPBE": -0.85}, {"member": "Si₃H₈(g) → SiH(SiH₃)₂* + H*", "r²SCAN+rVV10": -2.01, "HSE06-D3(BJ)": -2.23, "rev-vdW-DF2": -1.61, "RPBE": -0.86, "ωB97M-V on a cluster": -2.17}, {"member": "Si₃H₈(g) → Si₂H₅* + SiH₃*", "note": "Its own record lists a doubt.", "r²SCAN+rVV10": -2.23, "HSE06-D3(BJ)": -2.5, "rev-vdW-DF2": -1.87, "RPBE": -1.04}, {"member": "Si₃H₈(g) → Si₃H₇* + H*", "r²SCAN+rVV10": -1.98, "HSE06-D3(BJ)": -2.2, "rev-vdW-DF2": -1.57, "RPBE": -0.76, "ωB97M-V on a cluster": -2.15}, {"member": "Si₄H₁₀(g) → Si₂H₅* + Si₂H₅*", "r²SCAN+rVV10": -2.34, "HSE06-D3(BJ)": -2.66, "rev-vdW-DF2": -1.96, "RPBE": -0.91, "ωB97M-V on a cluster": -2.61}, {"member": "SnCl₄(g) → SnCl₃* + Cl*", "r²SCAN+rVV10": -2.64, "HSE06-D3(BJ)": -2.91, "rev-vdW-DF2": -2.33, "RPBE": -1.41, "ωB97M-V on a cluster": -2.81}, {"member": "SnH₄(g) → SnH₃* + H*", "r²SCAN+rVV10": -2.06, "HSE06-D3(BJ)": -2.18, "rev-vdW-DF2": -1.67, "RPBE": -1.28, "ωB97M-V on a cluster": -2.17}], "agreement": {"margin": 0.03, "all methods but RPBE and ωB97M-V on a cluster": {"on_each_member's_sign": {"agree": 59, "disagree": 0}, "on_each_pair's_order": {"agree": 1504, "disagree": 41, "too_close_to_tell": 166}}, "all methods": {"on_each_member's_sign": {"agree": 59, "disagree": 0}, "on_each_pair's_order": {"agree": 1057, "disagree": 459, "too_close_to_tell": 195}}, "HSE06-D3(BJ) against r²SCAN+rVV10": {"on_each_member's_sign": {"agree": 59, "disagree": 0}, "on_each_pair's_order": {"agree": 1520, "disagree": 27, "too_close_to_tell": 164}, "mean_difference": -0.165, "mean_absolute_difference_as_percent_of_the_mean_size": 8.9, "mean_absolute_difference_in_changes_between_members_as_percent_of_their_mean_size": 23.4}, "rev-vdW-DF2 against r²SCAN+rVV10": {"on_each_member's_sign": {"agree": 59, "disagree": 0}, "on_each_pair's_order": {"agree": 1565, "disagree": 4, "too_close_to_tell": 142}, "mean_difference": 0.367, "mean_absolute_difference_as_percent_of_the_mean_size": 18.9, "mean_absolute_difference_in_changes_between_members_as_percent_of_their_mean_size": 9.6}, "RPBE against r²SCAN+rVV10": {"on_each_member's_sign": {"agree": 59, "disagree": 0}, "on_each_pair's_order": {"agree": 1131, "disagree": 362, "too_close_to_tell": 218}, "mean_difference": 1.01, "mean_absolute_difference_as_percent_of_the_mean_size": 51.8, "mean_absolute_difference_in_changes_between_members_as_percent_of_their_mean_size": 66.0}, "ωB97M-V on a cluster against r²SCAN+rVV10": {"on_each_member's_sign": {"agree": 46, "disagree": 0}, "on_each_pair's_order": {"agree": 940, "disagree": 9, "too_close_to_tell": 86}, "mean_difference": -0.112, "mean_absolute_difference_as_percent_of_the_mean_size": 6.2, "mean_absolute_difference_in_changes_between_members_as_percent_of_their_mean_size": 13.4}}}]}